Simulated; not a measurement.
{"formula": "MnHg", "space_group": "Pm-3m", "property": "altermagnetism and spin splitting", "method": {"name": "r²SCAN", "program": "dft", "known_error": "Its classing of a given order agreed with a second analysis for all 137 antiferromagnets in our tests, so it is as sure as the calculated order and structure."}, "notes": ["In the calculated order, spins are opposed in all of the Mn–Mn pairs at 3.32 Å and in none at 4.69 Å. The real crystal's pattern can be another.", "The values leave out spin–orbit coupling.", "The remaining notes are on the crystal's structure and ground state.", "r²SCAN can give a metal moments that are too large, or that the real one lacks, and can choose the wrong order.", "r²SCAN's large moments on Mn made several metals' volumes over 5% too large in our tests."], "structure": {"cell": {"a": 3.317}, "sites": [["Mn", "1a", 0, 0, 0], ["Hg", "1b", 0.5, 0.5, 0.5]], "relaxed_in": "r²SCAN", "starting_structure": "a measured one from the Crystallography Open Database"}, "values": {"is_altermagnet": false, "largest_spin_moment_within_a_sphere_μB": 4.25}, "measured": ["Measured: ordered moment 3.9 μB (for Mn, neutron diffraction).", "Measured: ordered moment 3.7 μB (powder, for Mn, neutron diffraction)."], "ground_state": {"method": "r²SCAN", "program": "dft", "energy_above_hull_meV_per_atom": 41, "magnetic_order": "antiferromagnetic"}, "notes_on_the_results": {"notes": ["It isn't an altermagnet, since a translation takes one spin's atoms to the other's, which makes the two spins' bands the same at every k-point. None of the orders that were searched is one."]}}